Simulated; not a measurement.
{"film": "amorphous In–Ga oxide (In:Ga = 1:2)", "defect": "an oxygen vacancy", "method": "Plane-wave PAW DFT in VASP 6.6.1, with the potentials In_d, Ga_d_GW, Zn, O and H, at 450 eV, in a periodic amorphous cell of about 72 metal atoms, made self-consistent at the one k-point (¼, ¼, ¼). Each run begins with a rough one in PBEsol, which in a charged cell gives a BRMIX warning, as it starts from neutral atoms. Every run is a single point at a structure that r²SCAN relaxed in our DFT code, in a cell that a learned potential had quenched. A defect's structure is a minimum from a search about one site. It needn't be the lowest there, nor its charge the stable one. The cell has one defect for about 100 O, and a uniform background cancels any charge. Its O are matched to the perfect film's by the least movement, which also names any vacant site, and a distance from the defect is from the nearest of that site and its H. r²SCAN and LAK are meta-GGAs, and HSE06 is a screened hybrid. A hyperfine coupling, as ESR or ENDOR sees it, is between the cell's one unpaired electron and a nucleus, with the atoms at rest, scalar relativity and no spin–orbit coupling. It has an isotropic (Fermi contact) part and a dipolar one, and its principal values include both. The core's polarisation is included for O, and left out for the metals. The nuclear g-factors are 5.586 for ¹H, −0.758 for ¹⁷O, 1.231 for ¹¹⁵In, 1.344 for ⁶⁹Ga and 0.350 for ⁶⁷Zn, from PySCF's table. An atom's spin is that within its own sphere, so the atoms' spins add up to less than one, and H's small sphere holds only about 37% of a neutral H atom's. The spread is the share of the atoms over which the spin lies, by the participation ratio of their spins' sizes. The pattern's standard deviation is that in field of all the ESR lines together, resolved splittings included, from the couplings of all the cell's In, Ga and H, taken as those isotopes, over all directions, at a g of 2 and in a much greater field. It isn't one line's width, and where one nucleus gives most of it, ESR may see separate lines. In, Ga and Zn count as bonded to O within 2.65, 2.35 and 2.5 Å, and to H within 2.45, 2.2 and 2.25, and H to O within 1.3.", "film's_making": "The film is modelled by 8 cubic, periodic and stoichiometric cells of 180 atoms, with no surface and no hydrogen of their own. A learned potential cooled each from a melt, at 10 K/ps from 1,900 to 700 K, at no pressure. r²SCAN relaxed the cells to zero pressure, though a cube keeps a shear stress of about 1 GPa, and aged them: it put a vacancy (neutral, and +2) or a proton at each O, or a hydride beside each metal atom, relaxed, undid that and relaxed again, and kept any form that was over 0.04 eV lower with no O–O or metal–metal bond. A wider search can still find lower ones. A sputtered or ALD film isn't made so, and its structure may differ.", "known_errors": "Such a form is almost never the stable one, and many sites have none. Of about 2,100, 99% lay over the mean of the two neighbouring charges in HSE06, and a neutral H atom by 1.7 to 3.2 eV. In eight small radicals in r²SCAN, each element's largest principal values were on average within 3% of those of PySCF with all electrons. In another, whose spin lies in a p orbital of O, r²SCAN's isotropic part there was 50% too large, and HSE06's 4%. At a Zn with spin in its d shell, the core's term that is left out can exceed the isotropic coupling. In six defects' cells in r²SCAN, four k-points moved the largest isotropic coupling by at most 3%, though in three the gap closed, so a larger cell, which wasn't tried, might not hold the electron so. LAK's and HSE06's values are at r²SCAN's structure, and would differ at their own. No second code has repeated a film.", "lab_check": "Against the largest principal values at ten nuclei, of interstitial Zn in ZnSe, H in CaF₂, muonium in MgO and the radicals ZnH, GaO and InO, HSE06's median miss was 5%, with eight within 30%, which passes our bars of 15% and three quarters. r²SCAN's was 5%, and LAK's 6%. But the only Ga and In among them, in GaO and InO, were 46 and 68% too small in HSE06, 30 and 44% in r²SCAN, and 10 and 12% in LAK. We found no measured coupling of a vacancy, or in a film.", "series": "Hyperfine couplings: oxygen vacancies in amorphous In–Ga oxide (In:Ga = 1:2)", "cell": {"name": "cell 2, site 164", "atoms_with_no_defect": "In24 Ga48 O108", "side_Å": 13.1, "film's_density_g/cm³": 5.82}, "charge": "+1", "metals_about_the_vacant_site_in_the_perfect_film": "In2Ga", "atoms_within_4_Å_of_the_defect_or_described_below,_by_their_numbers_in_this_cell,_xyz_in_Å": "the vacant site: 0.00 0.00 0.00; Ga 46: 1.58 -0.66 0.76; In 1: -1.23 -1.62 -0.44; O 164: -2.17 0.46 -0.02; In 7: -0.91 2.25 0.10; O 97: 0.98 -0.56 2.48; O 163: 1.72 -0.11 -2.19; O 102: 2.89 0.57 0.45; Ga 35: 0.16 0.66 -2.94; O 171: -0.28 2.27 -2.07; O 144: -1.44 -0.19 -2.77; O 167: 2.35 -2.14 -0.12; O 157: 0.10 -2.52 -2.09; O 84: 1.08 3.13 0.06; Ga 69: 1.89 -2.02 -1.93; O 178: -1.58 2.12 2.17; O 166: -1.56 -2.78 1.28; O 78: -2.25 -0.27 2.85; In 21: -0.53 0.69 3.57; Ga 24: -3.18 0.90 1.62; O 134: -3.13 -1.72 -1.25; Ga 68: -3.30 0.11 -1.88; Ga 25: 3.04 2.48 0.27; In 4: 1.59 -1.77 4.09", "electrons": "one more than O²⁻, OH⁻, H⁻ and H₂ need", "spin's_spread": {"r²SCAN": 0.052, "LAK": 0.052, "HSE06": 0.046}, "atom_with_the_most_spin_in_its_sphere": {"r²SCAN": "Ga 46", "LAK": "Ga 46", "HSE06": "Ga 46"}, "nuclei,_which_are_any_H_and_the_atoms_with_the_most_spin_or_contact_density": [{"nucleus": "⁶⁹Ga of atom 46", "neighbours": "O at 1.82, 1.83 and 1.88 Å; nearest metal Ga at 3.03 Å", "from_the_defect_Å": 1.87, "in_the_perfect_film": "O at 1.82, 1.84, 1.85 and 1.90 Å; nearest metal Ga at 3.07 Å", "moved_from_there_Å": 0.13, "spin_in_s,_p_and_d": {"r²SCAN": "0.050 0.068 0.013", "LAK": "0.051 0.067 0.012", "HSE06": "0.050 0.069 0.014"}, "isotropic_coupling_MHz": {"r²SCAN": 955, "LAK": 977, "HSE06": 941}, "principal_values_MHz": {"r²SCAN": [904, 909, 1051], "LAK": [922, 927, 1082], "HSE06": [890, 895, 1040]}}, {"nucleus": "¹¹⁵In of atom 1", "neighbours": "O at 2.06, 2.10, 2.31 and 2.32 Å; nearest metal Ga at 3.06 Å", "from_the_defect_Å": 2.08, "in_the_perfect_film": "O at 2.06, 2.11, 2.12, 2.14 and 2.31 Å; nearest metal Ga at 3.08 Å", "moved_from_there_Å": 0.93, "spin_in_s,_p_and_d": {"r²SCAN": "0.065 0.041 0.007", "LAK": "0.066 0.045 0.005", "HSE06": "0.073 0.043 0.007"}, "isotropic_coupling_MHz": {"r²SCAN": 1949, "LAK": 1788, "HSE06": 2045}, "principal_values_MHz": {"r²SCAN": [1899, 1903, 2045], "LAK": [1735, 1739, 1891], "HSE06": [1991, 1995, 2150]}}, {"nucleus": "¹⁷O of atom 164", "neighbours_(and_how_many_O_each_metal_has)": "Ga at 1.98 Å (5 O), In at 2.19 Å (5 O), Ga at 2.20 Å (6 O), In at 2.32 Å (4 O)", "from_the_defect_Å": 2.22, "in_the_perfect_film": "Ga at 1.89 Å (5 O), Ga at 2.01 Å (6 O), In at 2.14 Å (5 O), In at 2.24 Å (6 O)", "moved_from_there_Å": 0.46, "spin_in_s,_p_and_d": {"r²SCAN": "0.006 0.057 0.000", "LAK": "0.006 0.061 0.000", "HSE06": "0.006 0.054 0.000"}, "isotropic_coupling_MHz": {"r²SCAN": -48.1, "LAK": -49.5, "HSE06": -49.1}, "principal_values_MHz": {"r²SCAN": [-37.0, -37.1, -70.2], "LAK": [-38.4, -38.9, -71.2], "HSE06": [-37.9, -38.5, -71.0]}}, {"nucleus": "¹⁷O of atom 167", "neighbours_(and_how_many_O_each_metal_has)": "Ga at 1.87 Å (4 O), Ga at 1.88 Å (3 O), In at 2.24 Å (5 O)", "from_the_defect_Å": 3.18, "in_the_perfect_film": "Ga at 1.85 Å (4 O), Ga at 1.90 Å (4 O), In at 2.23 Å (5 O)", "moved_from_there_Å": 0.13, "spin_in_s,_p_and_d": {"r²SCAN": "0.004 0.058 0.000", "LAK": "0.004 0.060 0.000", "HSE06": "0.004 0.056 0.000"}, "isotropic_coupling_MHz": {"r²SCAN": -34.4, "LAK": -37.4, "HSE06": -33.7}, "principal_values_MHz": {"r²SCAN": [-22.4, -22.7, -58.2], "LAK": [-25.8, -26.1, -60.3], "HSE06": [-21.8, -22.2, -57.2]}}, {"nucleus": "¹¹⁵In of atom 4", "neighbours": "O at 2.06, 2.10, 2.11, 2.17 and 2.30 Å; nearest metal Ga at 2.92 Å", "from_the_defect_Å": 4.73, "in_the_perfect_film": "O at 2.07, 2.07, 2.13, 2.21 and 2.21 Å; nearest metal Ga at 2.87 Å", "moved_from_there_Å": 0.05, "spin_in_s,_p_and_d": {"r²SCAN": "0.004 0.003 0.001", "LAK": "0.004 0.003 0.001", "HSE06": "0.004 0.003 0.001"}, "isotropic_coupling_MHz": {"r²SCAN": 133, "LAK": 116, "HSE06": 113}, "principal_values_MHz": {"r²SCAN": [129, 129, 142], "LAK": [111, 112, 125], "HSE06": [109, 109, 122]}}, {"nucleus": "¹¹⁵In of atom 7", "neighbours": "O at 2.09, 2.17, 2.17, 2.19 and 2.26 Å; nearest metal Ga at 3.04 Å", "from_the_defect_Å": 2.43, "in_the_perfect_film": "O at 2.17, 2.19, 2.23, 2.24, 2.25 and 2.26 Å; nearest metal Ga at 3.10 Å", "moved_from_there_Å": 0.25, "spin_in_s,_p_and_d": {"r²SCAN": "0.002 0.000 0.000", "LAK": "0.001 -0.001 0.001", "HSE06": "0.002 0.000 0.000"}, "isotropic_coupling_MHz": {"r²SCAN": 57.9, "LAK": 29.3, "HSE06": 53.5}, "principal_values_MHz": {"r²SCAN": [55.8, 56.8, 61.1], "LAK": [27.0, 28.7, 32.0], "HSE06": [51.2, 52.1, 57.3]}}], "ESR_pattern's_standard_deviation_mT": {"whole": {"r²SCAN": 204.3, "LAK": 188.2, "HSE06": 213.8}, "without_the_nucleus_that_adds_most": {"r²SCAN": 41.4, "LAK": 41.2, "HSE06": 40.1}}, "run_times": ["r²SCAN single point with spin, and hyperfine couplings, in VASP (179 atoms): 2,023 s on 16 vCPUs (Intel Xeon).", "LAK single point with spin, and hyperfine couplings, in VASP (179 atoms): 2,356 s on 16 vCPUs (AMD EPYC).", "HSE06 single point with spin, and hyperfine couplings, in VASP (179 atoms): 4,327 s on 32 vCPUs (Intel Xeon)."]}